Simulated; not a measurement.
{"formula": "YMgGa4", "space_group": "P-6m2", "property": "optical response and colour of a metal", "method": {"name": "r²SCAN", "program": "dft", "known_error": "In our tests on 21 metals, its reflectance near 633 nm missed the measured one by 4 percentage points in the median, but by 19 to 28 in copper, TiN and AuAl₂, and in an earlier test by 38 in VN."}, "notes": ["The spectrum is that of independent particles, without local fields or spin–orbit coupling. The free electrons' damping isn't calculated, but taken as 0.1 eV. The transitions between bands are smeared by 0.1 eV, and their lifetimes, which would smooth peaks and dips, are left out.", "A reflectance is a flat surface's at normal incidence, and the colour is that of its mirror reflection in daylight. They and ε are means over polarisations. The film is free-standing and has that mean ε, and the sunlight is AM1.5G. The sphere is far smaller than the wavelength, and a value for a range is a mean over photon energy. The dip is the lowest clear local minimum from 390 to 750 nm, and its place is only rough.", "The lowest plasmon is taken as the first energy at which ε₁ rises through zero with an ε₂ under 2, or under 5 if that zero is sharp. The strongest peak of energy loss can lie far higher. Over 8 eV ε₁ often grazes zero, so the plasmon can be many eV wide, and another zero could have counted. Its energy hasn't been tested against measurement."], "values": {"unscreened_plasma_energy_of_free_electrons_eV": 4.79, "least_unscreened_plasma_energy_over_polarisations_eV": 2.49, "polarisation_of_plasmon_and_onset": "across c", "lowest_plasmon_eV": 14.01, "interband_onset_eV": null, "reflectance_percent": {"450 nm": 69, "550 nm": 62, "633 nm": 66, "650 nm": 67}, "permittivity_at_633_nm": {"ε1": -9.7, "ε2": 28}, "dip_in_reflectance": {"wavelength_nm": 550, "reflectance_percent": 62}, "interband_ε2": {"0.5 eV": 53, "0.75 eV": 81, "1 eV": 70, "1.25 eV": 58, "1.5 eV": 43, "2 eV": 27, "3 eV": 17, "5 eV": 6.8}, "plasmonic_quality_−ε1/ε2_at_633_nm": 0.34, "colour_CIELAB": {"L*": 84, "a*": 2, "b*": -4, "C*": 4}, "sunlight_absorbed_by_an_opaque_piece_percent": 31, "daylight_through_a_10_nm_film_percent": 14, "width_of_hyperbolic_range_eV": 0.07, "absorption_of_a_small_sphere_in_water_um2_per_um3": {"400 to 700 nm": 9.9, "700 to 1350 nm": 2.9}, "mean_interband_ε2_from_800_to_2500_nm": 63}, "structure": {"cell": {"a": 4.447, "c": 6.642}, "sites": [["Y", "1a", 0, 0, 0], ["Mg", "1b", 0, 0, 0.5], ["Ga", "2h", "1/3", "2/3", 0.246], ["Ga", "2i", "2/3", "1/3", 0.3001]], "relaxed_in": "r²SCAN", "starting_structure": "a calculated one from the Open Quantum Materials Database"}, "ground_state": {"method": "r²SCAN", "program": "dft", "energy_above_hull_meV_per_atom": 22, "magnetic_order": "none"}, "notes_on_the_results": {"notes": ["The free electrons' plasma energy is 4.79 eV (5.6 across c and 2.5 along c). The plasmon is given for light polarised across c, where the crystal conducts best. With the transitions between bands, the lowest plasmon lies at 14.01 eV, where that polarisation's ε₁ rises through zero and ε₂, with the free electrons' part, is 0.10.", "Up to 8 eV, the mean ε₂ of the transitions between bands has a local peak of 81 at 0.8 eV. For light polarised across c, the ε₂ of the transitions between bands is already over 1 at 0.3 eV, the lowest energy that is looked at, so no onset is given. A clear window, in which it stays under 1 just above the plasmon, is looked for only where the plasmon lies under 5 eV.", "At 633 nm, depending on the polarisation, it reflects 65% across c and 67% along c, a contrast of 2 points.", "The absorption of a small sphere of it in water has no strong, clear peak between 0.5 and 5 eV, but rises to 60 μm² per μm³ by 5 eV. The sphere's plasmon needs ε₁ near −3.5 and a small ε₂.", "From 0.32 eV to 0.39 eV the crystal is hyperbolic: ε₁ is negative for one polarisation and positive for another, and in both larger in size than ε₂. The loss matters least at 0.35 eV, where ε is −138 + 96i across c and 41 + 28i along c. Its lower end is set by the positive ε₁, and just beyond it ε is 27 + 30i along c. Its upper end is set by the negative ε₁, and just beyond it ε is −84 + 85i across c."]}, "run_times": {"this_property": ["r²SCAN single point with independent-particle optics (6 atoms, 700 k-points, 39 empty bands, k·p interpolation between the k-points): 16 min on 4 vCPUs (AMD EPYC)."]}}